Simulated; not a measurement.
{"material": "Fm-3m HfB₁₂(100) on Fm-3m YSe(100)", "family": "joints between two conductors", "design": {"substrate": "YSe", "film": "HfB12", "fit": 1}, "method": "One abrupt interface between two stoichiometric slabs in vacuum, at 0 K, with the film strained to the substrate. Each crystal was relaxed beforehand in r²SCAN+rVV10 in VASP. The learned potential PET-MAD ranked its faces and endings, and with D3 chose the arrangement, and but for a ferromagnet set the film's thinning and inner displacements and each slab's far face, which DFT holds as they are. r²SCAN+rVV10 in our DFT code (PAW, 480 eV, dipole correction) relaxed up to 6 Å on each side of the interface, and the same atoms of each slab alone, for up to three pairs of endings. The values are those of the pair with the highest work of separation less what its two cuts cost in the potential.", "check_against_measurements": {"summary": "The works were compared with published values for 30 pairs. The 6 pairs of solid elements, whose values rest on estimated surface energies, were 0.27 J/m² off (root mean square), but the 24 of a metal on a carbide, nitride or boride, mostly measured as liquid drops and then raised by 28% (the median by which the solid metals' calculated surface energies exceed their liquids' measured surface tensions), were 1.3 J/m² too high on average, and their differences hardly beat predicting none (1.15 against 1.26 J/m²). The work functions of 41 faces, nearly all of elements, were 0.31 eV off, and 0.11 eV too low on average. Works between other compounds, and the distance, are unchecked. About a fifth of the library was added after this comparison: most of its magnets, ordered alloys and semimetals, every crystal of over 24 atoms, and those with Pr, Nd or a noble gas.", "properties": {"work of separation": {"bar": "missed, with an error in a change of 1.18 J/m², against a bar of 0.45 and 1.44 for predicting no change", "least_change_taken_as_resolved": "1.45 J/m²"}, "contact potential": {"bar": "missed, with an error in a change of 0.41 eV, against a bar of 0.30 and 0.82 for predicting no change", "least_change_taken_as_resolved": "0.45 eV"}}}, "known_limit": "Where a line on other endings gives only their values, their warnings weren't printed. Such an ending may have a field, charge in its bands, next to no gap or rearranged atoms, as about half of those in a test of junctions did.", "warnings": ["Nothing tests whether the two crystals would react, or whether this interface could be grown. Other faces, endings or oxygen contents can give very different values."], "caution": "Some of these results are doubtful; see the notes after them.", "substrate": {"formula": "YSe", "space_group": "Fm-3m", "lattice_lengths_A": [5.742, 5.742, 5.742], "face": "(100)", "cells_in_the_ending": 1, "outer_planes_before_relaxing": "YSe, YSe at 2.9 Å", "bare_work_function_eV": 2.73}, "film": {"formula": "HfB12", "space_group": "Fm-3m", "lattice_lengths_A": [7.364, 7.364, 7.364], "face": "(100)", "cells_in_the_ending": 1, "outer_planes_before_relaxing": "B₄, B₄ at 1.2 Å, HfB₄ at 2.4 Å", "bare_work_function_eV": 4.76}, "fit": "5 cells of HfB₁₂(100) on 8 of YSe(100), with [031] along [001], in 131.9 Å² and 275 atoms; the film is strained by −1.4% and −1.4% in the plane and +0.9% along its normal", "values": {"work_of_separation_J_per_m2": 2.0, "shortest_distance_across_A": 2.23, "contact_potential_eV": 2.03}, "standard_errors": {}, "definitions": {"work_of_separation_J_per_m2": "The energy to part the interface into two relaxed slabs, with the film still strained.", "shortest_distance_across_A": "The shortest distance between an atom of the substrate and one of the film.", "contact_potential_eV": "The film's work function less the substrate's, on the bare faces that join."}, "search": ["the learned potential PET-MAD, with D3's dispersion, relaxed 32 placings of 2 pairs of endings, and has a work of separation of 2.22 J/m² for this one", "YSe ends, before relaxing and in one cell of its face, in YSe, YSe at 2.9 Å", "HfB₁₂ ends, before relaxing and in one cell of its face, in B₄, B₄ at 1.2 Å, HfB₄ at 2.4 Å"], "other_endings": ["in the same DFT with HfB₁₂ ending in HfB₄, B₄ at 1.3 Å, B₄ at 2.4 Å, which ranks 0.46 J/m² behind: contact potential +1.44 eV and work of separation 1.43 J/m²"], "bonding": "shortest distance across 2.23 Å (B–Se, the film's atom first); contacts within 1.17 times their covalent radii and 0.7 Å of both atoms' shortest: B–Se 0.8 per nm² at 2.23 Å, B–Y 31.9 per nm² at 2.37–3.03 Å", "structure": {"cell_A": [[8.12, 8.12, 0.0], [-8.12, 8.12, 0.0], [0.0, 0.0, 38.4]], "symbols": "Y Se Y Se Y Se Y Se Y Se Y Se Y Se Y Se Y Se Y Se Y Se Y Se Y Se Y Se Y Se Y Se Y Se Y Se Y Se Y Se Y Se Y Se Y Se Y Se Y Se Y Se Y Se Y Se Y Se Y Se Y Se Y Se Y Se Y Se Y Se Y Se Y Se Y Se Y Se Y Se Hf B B B B B B B B B B B B Hf B B B B B B B B B B B B Hf B B B B B B B B B B B B Hf B B B B B B B B B B B B Hf B B B B B B B B B B B B Hf B B B B B B B B B B B B Hf B B B B B B B B B B B B Hf B B B B B B B B B B B B Hf B B B B B B B B B B B B Hf B B B B B B B B B B B B Hf B B B B B B B B B B B B Hf B B B B B B B B B B B B Hf B B B B B B B B B B B B Hf B B B B B B B B B B B B Hf B B B B B B B B B B B B", "substrate_atoms": 80, "positions_from_the_learned_potential_A": [[4.06, 12.18, 7.47], [-2.03, 6.09, 7.07], [-2.03, 6.08, 10.05], [4.06, 12.18, 10.19], [4.06, 12.18, 12.99], [-2.03, 6.09, 12.99], [-2.02, 6.14, 15.78], [-4.04, 4.1, 15.89], [-3.74, 4.32, 19.99], [-2.14, 6.28, 18.55], [-4.06, 8.12, 7.47], [-2.03, 10.15, 7.07], [-2.03, 10.14, 10.05], [-4.06, 8.12, 10.19], [-4.06, 8.12, 12.99], [-2.03, 10.15, 12.99], [-2.01, 10.11, 15.78], [-4.09, 8.11, 15.91], [-3.84, 8.81, 19.91], [-1.69, 10.07, 18.5], [-0.0, 16.24, 7.47], [-6.09, 10.15, 7.07], [-6.09, 10.14, 10.05], [-0.0, 16.23, 10.19], [0.0, 0.0, 12.99], [-6.09, 10.15, 12.99], [-6.12, 10.12, 15.82], [8.1, 8.1, 15.9], [-7.89, 8.21, 20.05], [2.01, 2.04, 18.65], [-0.0, 4.06, 7.47], [2.03, 6.09, 7.07], [2.03, 6.08, 10.05], [-0.0, 4.06, 10.19], [-0.0, 4.06, 12.99], [2.03, 6.09, 12.99], [2.05, 6.1, 15.8], [-0.01, 4.07, 15.93], [-0.15, 4.11, 19.01], [2.15, 6.0, 18.62], [-0.0, 8.12, 7.47], [2.03, 10.15, 7.07], [2.03, 10.14, 10.05], [-0.0, 8.12, 10.19], [0.0, 8.12, 12.99], [2.03, 10.15, 12.99], [2.06, 10.21, 15.88], [0.07, 8.13, 15.89], [0.13, 7.42, 20.0], [2.43, 10.57, 18.78], [-0.0, 12.18, 7.47], [2.03, 14.21, 7.07], [2.03, 14.2, 10.05], [-0.0, 12.18, 10.19], [0.0, 12.18, 12.99], [-6.09, 6.09, 12.99], [2.0, 14.19, 15.89], [-0.01, 12.17, 15.87], [-0.01, 11.95, 19.98], [1.6, 14.04, 18.78], [-4.06, 12.18, 7.47], [-2.03, 14.21, 7.07], [-2.03, 14.2, 10.05], [-4.06, 12.18, 10.19], [-4.06, 12.18, 12.99], [-2.03, 14.21, 12.99], [6.07, 6.08, 15.85], [-4.06, 12.14, 15.92], [-3.83, 12.06, 18.97], [5.98, 6.29, 18.66], [4.06, 8.12, 7.47], [6.09, 10.15, 7.07], [6.09, 10.14, 10.05], [4.06, 8.12, 10.19], [4.06, 8.12, 12.99], [-2.03, 2.03, 12.99], [6.07, 10.14, 15.9], [4.04, 8.14, 15.89], [3.74, 8.18, 19.89], [6.1, 10.08, 18.73], [-5.28, 6.59, 30.78], [0.29, 14.91, 31.03], [-7.14, 8.28, 31.33], [2.61, 11.9, 31.12], [-5.52, 9.01, 31.31], [-6.37, 8.7, 29.82], [-4.26, 4.48, 30.13], [-3.15, 7.59, 30.02], [0.75, 13.57, 30.07], [-5.83, 7.63, 28.65], [-4.71, 5.4, 28.77], [-4.15, 7.07, 28.72], [1.72, 14.07, 28.75], [1.23, 1.61, 27.42], [-4.68, 8.15, 27.44], [2.32, 12.98, 27.48], [-6.94, 7.0, 27.45], [-3.64, 5.93, 27.47], [-4.71, 5.38, 26.19], [-5.82, 7.59, 26.19], [1.75, 14.05, 26.19], [-4.16, 7.04, 26.2], [-4.16, 4.34, 25.01], [-6.37, 8.74, 25.13], [0.62, 13.45, 25.13], [-3.09, 7.58, 25.0], [-5.06, 6.44, 24.03], [0.61, 14.43, 23.74], [-7.0, 7.95, 23.78], [-3.71, 8.61, 23.71], [-5.35, 9.0, 23.72], [-6.44, 8.72, 22.31], [-4.27, 4.53, 22.55], [-2.92, 7.81, 22.28], [0.5, 13.42, 22.21], [-5.75, 7.38, 21.37], [-5.0, 5.76, 21.62], [-4.12, 7.06, 21.44], [1.58, 14.02, 20.94], [-0.4, 4.97, 30.78], [-2.95, 5.16, 31.03], [-2.27, 6.66, 31.33], [-0.64, 2.16, 31.12], [-0.65, 7.39, 31.31], [-1.5, 7.08, 29.82], [0.61, 2.85, 30.13], [1.72, 5.97, 30.02], [-2.5, 3.83, 30.07], [-0.96, 6.01, 28.65], [0.16, 3.78, 28.77], [0.73, 5.45, 28.72], [-1.52, 4.33, 28.75], [-2.02, 8.1, 27.42], [0.19, 6.52, 27.44], [-0.93, 3.24, 27.48], [-2.06, 5.38, 27.45], [1.24, 4.3, 27.47], [0.16, 3.76, 26.19], [-0.95, 5.97, 26.19], [-1.5, 4.31, 26.19], [0.71, 5.42, 26.2], [0.7, 2.58, 25.06], [-1.44, 7.05, 25.0], [-2.51, 3.81, 24.98], [1.69, 5.91, 24.96], [-0.43, 4.99, 23.85], [-3.05, 4.91, 23.73], [-2.55, 6.53, 23.7], [1.21, 7.08, 23.69], [-0.38, 7.63, 23.69], [-1.43, 6.99, 22.42], [0.74, 2.17, 22.23], [1.59, 5.85, 22.41], [-2.7, 3.7, 22.36], [-1.1, 5.8, 21.35], [0.12, 3.4, 21.37], [0.38, 5.03, 21.41], [-1.34, 4.21, 21.42], [1.22, 9.84, 30.78], [-1.33, 10.03, 31.03], [-0.65, 11.53, 31.33], [0.98, 7.03, 31.12], [0.97, 12.26, 31.31], [0.13, 11.95, 29.82], [2.23, 7.72, 30.13], [3.34, 10.84, 30.02], [-0.88, 8.7, 30.07], [0.67, 10.88, 28.65], [1.78, 8.65, 28.77], [2.35, 10.32, 28.72], [0.1, 9.2, 28.75], [-0.39, 12.97, 27.42], [1.82, 11.4, 27.44], [0.7, 8.11, 27.48], [-0.44, 10.25, 27.45], [2.86, 9.17, 27.47], [1.79, 8.63, 26.19], [0.68, 10.84, 26.19], [0.13, 9.18, 26.19], [2.34, 10.29, 26.2], [2.28, 7.55, 25.02], [0.24, 11.81, 24.85], [-0.91, 8.73, 24.95], [3.34, 10.82, 24.97], [1.24, 9.61, 23.99], [-1.5, 9.88, 23.72], [-1.09, 11.51, 23.73], [2.83, 11.93, 23.73], [1.33, 12.74, 23.74], [0.35, 11.75, 22.74], [2.32, 7.51, 22.29], [3.66, 10.99, 22.18], [-1.17, 8.69, 22.28], [1.04, 10.57, 21.73], [1.71, 8.94, 21.42], [2.53, 10.4, 20.96], [0.09, 9.35, 21.44], [6.09, 8.22, 30.78], [3.54, 8.41, 31.03], [4.23, 9.9, 31.33], [-2.26, 13.52, 31.12], [-2.27, 2.51, 31.31], [5.0, 10.32, 29.82], [-1.02, 14.22, 30.13], [0.1, 1.1, 30.02], [3.99, 7.08, 30.07], [5.54, 9.26, 28.65], [6.65, 7.02, 28.77], [7.22, 8.7, 28.72], [4.97, 7.58, 28.75], [4.48, 11.35, 27.42], [-1.43, 1.65, 27.44], [5.57, 6.48, 27.48], [4.43, 8.63, 27.45], [-0.39, 15.67, 27.47], [6.66, 7.0, 26.19], [5.55, 9.22, 26.19], [5.0, 7.56, 26.19], [7.21, 8.67, 26.2], [-0.92, 14.22, 24.79], [5.02, 10.27, 24.96], [3.93, 7.0, 24.99], [0.04, 0.92, 24.81], [5.81, 8.15, 24.03], [3.27, 8.16, 23.72], [3.81, 9.76, 23.67], [-0.31, 2.26, 23.69], [-1.94, 2.73, 23.72], [5.13, 10.09, 22.5], [-0.88, 14.38, 22.84], [-0.04, 0.7, 22.84], [3.98, 7.03, 22.59], [5.66, 8.76, 21.63], [5.28, 5.68, 20.67], [6.95, 7.77, 22.07], [5.36, 7.16, 21.54], [-3.65, 11.46, 30.78], [1.92, 3.54, 31.03], [2.6, 5.03, 31.33], [-3.89, 8.65, 31.12], [4.22, 5.76, 31.31], [3.38, 5.45, 29.82], [-2.64, 9.35, 30.13], [-1.53, 12.46, 30.02], [-5.75, 10.33, 30.07], [3.91, 4.38, 28.65], [-3.09, 10.27, 28.77], [-2.52, 11.95, 28.72], [-4.77, 10.83, 28.75], [2.86, 6.48, 27.42], [-3.06, 13.02, 27.44], [-4.17, 9.73, 27.48], [2.81, 3.76, 27.45], [-2.01, 10.8, 27.47], [-3.08, 10.25, 26.19], [3.93, 4.34, 26.19], [-4.75, 10.81, 26.19], [-2.53, 11.91, 26.2], [-2.61, 9.25, 24.96], [3.34, 5.32, 24.97], [-5.75, 10.3, 24.93], [-1.35, 12.51, 25.1], [-3.77, 11.35, 23.9], [1.55, 3.17, 23.67], [2.14, 4.77, 23.71], [-2.01, 13.32, 23.72], [4.51, 5.83, 23.76], [3.32, 5.36, 22.54], [-2.69, 9.52, 22.5], [-1.1, 12.67, 22.32], [-5.7, 10.27, 22.47], [4.08, 4.38, 21.43], [-3.09, 10.87, 21.43], [-2.26, 12.29, 21.16], [-4.71, 10.97, 21.36]], "relaxed_positions_A": [[4.06, 12.18, 7.47], [-2.03, 6.09, 7.07], [-2.03, 6.08, 10.05], [4.06, 12.18, 10.19], [4.06, 12.18, 12.99], [-2.03, 6.09, 12.99], [-2.06, 6.09, 15.93], [-4.08, 4.06, 15.88], [-3.87, 4.22, 20.16], [-2.28, 6.32, 18.68], [-4.06, 8.12, 7.47], [-2.03, 10.15, 7.07], [-2.03, 10.14, 10.05], [-4.06, 8.12, 10.19], [-4.06, 8.12, 12.99], [-2.03, 10.15, 12.99], [-2.05, 10.12, 15.82], [-4.11, 8.11, 15.89], [-3.96, 9.04, 20.15], [-1.86, 10.11, 18.56], [-0.0, 16.24, 7.47], [-6.09, 10.15, 7.07], [-6.09, 10.14, 10.05], [-0.0, 16.23, 10.19], [0.0, 0.0, 12.99], [-6.09, 10.15, 12.99], [-6.1, 10.16, 15.94], [8.12, 8.13, 15.87], [-7.82, 8.0, 20.06], [1.93, 2.05, 18.76], [-0.0, 4.06, 7.47], [2.03, 6.09, 7.07], [2.03, 6.08, 10.05], [-0.0, 4.06, 10.19], [0.0, 4.06, 12.99], [2.03, 6.09, 12.99], [2.03, 6.08, 15.89], [-0.02, 4.06, 15.97], [-0.17, 4.27, 19.18], [2.09, 6.12, 18.69], [-0.0, 8.12, 7.47], [2.03, 10.15, 7.07], [2.03, 10.14, 10.05], [-0.0, 8.12, 10.19], [0.0, 8.12, 12.99], [2.03, 10.15, 12.99], [2.02, 10.13, 15.89], [-0.01, 8.09, 15.88], [-0.02, 7.97, 19.5], [1.92, 10.04, 18.57], [-0.0, 12.18, 7.47], [2.03, 14.21, 7.07], [2.03, 14.2, 10.05], [-0.0, 12.18, 10.19], [0.0, 12.18, 12.99], [-6.09, 6.09, 12.99], [2.0, 14.2, 16.03], [0.0, 12.15, 15.83], [-0.06, 11.9, 20.04], [1.9, 13.75, 18.89], [-4.06, 12.18, 7.47], [-2.03, 14.21, 7.07], [-2.03, 14.2, 10.05], [-4.06, 12.18, 10.19], [-4.06, 12.18, 12.99], [-2.03, 14.21, 12.99], [6.11, 6.07, 15.94], [-4.06, 12.17, 15.96], [-3.81, 12.31, 19.13], [6.46, 6.17, 18.6], [4.06, 8.12, 7.47], [6.09, 10.15, 7.07], [6.09, 10.14, 10.05], [4.06, 8.12, 10.19], [4.06, 8.12, 12.99], [-2.03, 2.03, 12.99], [6.07, 10.15, 16.03], [4.07, 8.1, 15.87], [3.76, 8.22, 19.97], [5.99, 10.16, 18.84], [-5.14, 6.66, 30.96], [0.43, 14.97, 31.22], [-7.01, 8.35, 31.52], [2.74, 11.96, 31.31], [-5.39, 9.07, 31.5], [-6.24, 8.76, 30.01], [-4.13, 4.54, 30.32], [-3.02, 7.66, 30.21], [0.88, 13.64, 30.26], [-5.7, 7.7, 28.84], [-4.58, 5.46, 28.96], [-4.01, 7.14, 28.91], [1.85, 14.14, 28.94], [1.36, 1.67, 27.61], [-4.55, 8.21, 27.63], [2.45, 13.04, 27.67], [-6.8, 7.07, 27.64], [-3.5, 5.99, 27.66], [-4.58, 5.44, 26.38], [-5.69, 7.66, 26.38], [1.88, 14.12, 26.38], [-4.03, 7.11, 26.39], [-4.03, 4.41, 25.21], [-6.2, 8.73, 25.26], [0.83, 13.53, 25.27], [-2.98, 7.64, 25.17], [-4.99, 6.5, 24.22], [0.7, 14.49, 23.89], [-6.92, 8.02, 23.93], [-3.59, 8.68, 23.86], [-5.24, 9.09, 23.85], [-6.34, 8.75, 22.42], [-4.12, 4.6, 22.74], [-2.81, 7.88, 22.4], [0.6, 13.46, 22.35], [-5.66, 7.39, 21.48], [-4.85, 5.8, 21.77], [-4.01, 7.11, 21.53], [1.72, 14.02, 21.09], [-0.27, 5.03, 30.96], [-2.82, 5.23, 31.22], [-2.14, 6.72, 31.52], [-0.51, 2.22, 31.31], [-0.52, 7.45, 31.5], [-1.36, 7.14, 30.01], [0.74, 2.92, 30.32], [1.85, 6.03, 30.21], [-2.37, 3.89, 30.26], [-0.83, 6.07, 28.84], [0.29, 3.84, 28.96], [0.86, 5.52, 28.91], [-1.39, 4.39, 28.94], [-1.88, 8.17, 27.61], [0.32, 6.59, 27.63], [-0.79, 3.3, 27.67], [-1.93, 5.45, 27.64], [1.37, 4.37, 27.66], [0.29, 3.82, 26.38], [-0.81, 6.03, 26.38], [-1.37, 4.37, 26.38], [0.85, 5.48, 26.39], [0.8, 2.73, 25.17], [-1.32, 7.11, 25.18], [-2.37, 3.89, 25.16], [1.81, 5.99, 25.14], [-0.3, 5.02, 23.95], [-2.91, 5.0, 23.91], [-2.42, 6.62, 23.85], [1.28, 7.16, 23.86], [-0.3, 7.69, 23.82], [-1.32, 7.06, 22.49], [0.79, 2.28, 22.42], [1.7, 5.93, 22.64], [-2.53, 3.82, 22.56], [-0.86, 5.99, 21.33], [0.2, 3.49, 21.51], [0.55, 5.11, 21.56], [-1.23, 4.37, 21.54], [1.35, 9.9, 30.96], [-1.2, 10.1, 31.22], [-0.51, 11.59, 31.52], [1.11, 7.09, 31.31], [1.11, 12.32, 31.5], [0.26, 12.01, 30.01], [2.36, 7.79, 30.32], [3.48, 10.9, 30.21], [-0.75, 8.77, 30.26], [0.8, 10.94, 28.84], [1.91, 8.71, 28.96], [2.48, 10.39, 28.91], [0.23, 9.27, 28.94], [-0.26, 13.04, 27.61], [1.95, 11.46, 27.63], [0.83, 8.17, 27.67], [-0.31, 10.32, 27.64], [2.99, 9.24, 27.66], [1.92, 8.69, 26.38], [0.81, 10.9, 26.38], [0.26, 9.25, 26.38], [2.47, 10.35, 26.39], [2.38, 7.65, 25.18], [0.33, 11.91, 25.12], [-0.78, 8.79, 25.11], [3.46, 10.9, 25.16], [1.38, 9.74, 24.09], [-1.37, 9.9, 23.87], [-0.91, 11.52, 23.89], [2.98, 12.01, 23.93], [1.43, 12.72, 23.88], [0.43, 11.79, 22.8], [2.43, 7.6, 22.55], [3.75, 11.05, 22.49], [-1.08, 8.75, 22.43], [1.13, 10.59, 21.8], [1.79, 8.96, 21.58], [2.68, 10.39, 21.37], [0.14, 9.35, 21.48], [6.22, 8.28, 30.96], [3.67, 8.48, 31.22], [4.36, 9.97, 31.52], [-2.13, 13.59, 31.31], [-2.14, 2.58, 31.5], [5.13, 10.39, 30.01], [-0.89, 14.28, 30.32], [0.23, 1.16, 30.21], [4.12, 7.14, 30.26], [5.67, 9.32, 28.84], [6.79, 7.09, 28.96], [7.35, 8.76, 28.91], [5.1, 7.64, 28.94], [4.61, 11.42, 27.61], [-1.3, 1.72, 27.63], [5.7, 6.55, 27.67], [4.56, 8.69, 27.64], [-0.26, 15.74, 27.66], [6.79, 7.07, 26.38], [5.68, 9.28, 26.38], [5.13, 7.62, 26.38], [7.34, 8.73, 26.39], [-0.78, 14.25, 25.0], [5.14, 10.36, 25.2], [4.06, 7.09, 25.18], [0.22, 1.02, 25.06], [6.03, 8.24, 24.2], [3.45, 8.25, 23.94], [4.01, 9.84, 23.89], [-0.25, 2.23, 23.89], [-1.84, 2.78, 23.92], [5.27, 10.21, 22.67], [-0.76, 14.43, 22.95], [0.06, 0.76, 22.91], [4.12, 7.14, 22.78], [5.67, 8.83, 21.79], [4.99, 5.79, 20.98], [7.06, 7.83, 22.18], [5.45, 7.28, 21.59], [-3.52, 11.53, 30.96], [2.05, 3.6, 31.22], [2.73, 5.1, 31.52], [-3.76, 8.72, 31.31], [4.35, 5.83, 31.5], [3.51, 5.52, 30.01], [-2.51, 9.41, 30.32], [-1.4, 12.53, 30.21], [-5.62, 10.39, 30.26], [4.05, 4.45, 28.84], [-2.96, 10.34, 28.96], [-2.39, 12.01, 28.91], [-4.64, 10.89, 28.94], [2.99, 6.54, 27.61], [-2.93, 13.08, 27.63], [-4.04, 9.8, 27.67], [2.94, 3.82, 27.64], [-1.88, 10.86, 27.66], [-2.95, 10.32, 26.38], [4.06, 4.41, 26.38], [-4.62, 10.87, 26.38], [-2.4, 11.98, 26.39], [-2.48, 9.31, 25.14], [3.47, 5.41, 25.17], [-5.64, 10.34, 25.16], [-1.31, 12.53, 25.22], [-3.6, 11.43, 24.1], [1.81, 3.21, 23.83], [2.32, 4.84, 23.91], [-1.9, 13.44, 23.89], [4.6, 5.92, 23.95], [3.42, 5.53, 22.67], [-2.57, 9.59, 22.64], [-1.02, 12.73, 22.47], [-5.64, 10.32, 22.51], [4.14, 4.45, 21.63], [-3.01, 10.99, 21.6], [-2.24, 12.44, 21.35], [-4.66, 11.12, 21.45]], "largest_force_eV_per_A": 0.078}, "notes_on_the_results": {"warnings": ["The interface has rearranged, moving an atom of Y in YSe by 1.7 Å and an atom of B in HfB₁₂ by 2.3 Å. The work includes that, and another search could end elsewhere."]}, "run_times": ["structure search with the learned potential PET-MAD and D3 (275 atoms): 1,133 s on 16 vCPUs (AMD EPYC).", "r²SCAN+rVV10 relaxation of a slab in our DFT code, 6 runs (80 to 275 atoms): 122 to 2,629 s each on 16 vCPUs (AMD EPYC).", "r²SCAN+rVV10 single point of a slab in our DFT code, 2 runs (275 atoms): 455 to 720 s each on 60 vCPUs (AMD EPYC).", "r²SCAN+rVV10 single point of a slab in our DFT code, 3 runs (80 to 195 atoms): 117 to 163 s each on 16 vCPUs (AMD EPYC)."]}